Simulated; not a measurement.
{"formula": "La2HfN2Se2", "space_group": "I4/mmm", "property": "spin–orbit splittings at the band edges", "method": {"name": "r²SCAN with spin–orbit coupling", "program": "dft", "known_error": "In our tests on 11 semiconductors with no atom heavier than tellurium, r²SCAN's split-off energies were typically 5% under the measured ones (in Carrier and Wei, arXiv:cond-mat/0403409), while its gaps are usually too narrow, and its spin splittings have had only one test against measurement (Sakano et al., arXiv:1205.3005)."}, "notes": ["The bands, and so the gap, were made self-consistent with spin–orbit coupling, with no atom moved.", "The crystal has an inversion, which with time reversal keeps every level twofold, so no band's spins are split.", "The remaining notes are on the crystal's structure and ground state.", "The gap in r²SCAN is typically 20 to 30% too narrow, by our tests.", "With spin–orbit coupling a gap in r²SCAN is usually too narrow, so it needn't be nearer the real one than the gap without."], "structure": {"cell": {"a": 4.275, "c": 15.422}, "sites": [["La", "4e", 0, 0, 0.3867], ["Hf", "2a", 0, 0, 0], ["N", "4c", 0, 0.5, 0], ["Se", "4e", 0, 0, 0.1772]], "relaxed_in": "r²SCAN", "starting_structure": "a calculated one from the Alexandria database"}, "values": {"r²SCAN_gap_without_the_coupling_eV": 1.19, "r²SCAN_gap_with_the_coupling_eV": 1.04, "valence_top_at": "Γ", "conduction_bottom_at": "Γ", "valence_spin_splitting_meV": 0, "valence_spin_splitting_coefficient_α_eV_Å": 0, "conduction_spin_splitting_meV": 0, "conduction_spin_splitting_coefficient_α_eV_Å": 0}, "ground_state": {"method": "r²SCAN", "program": "dft", "energy_above_hull_meV_per_atom": 29, "magnetic_order": "none"}, "notes_on_the_results": {"notes": ["Without the coupling, neither edge is a threefold level that lies clear of the other bands, so no split-off energy is given."]}, "run_times": {"this_property": ["r²SCAN+SOC single point with band energies (7 atoms, 64 k-points, with a search for the band edges over many further k-points): 8 s on 16 vCPUs (AMD EPYC)."]}}